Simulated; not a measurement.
{"formula": "Cu3Sn", "space_group": "Cmcm", "property": "an error bar on a formation energy", "method": {"name": "BEEF-vdW's ensemble, starting from the crystal as relaxed in r²SCAN", "program": "VASP 6.6.1", "settings": {"compare": "elements"}, "run_in": "BEEF-vdW", "as_run": ["Energies in BEEF-vdW, by VASP. Each spread is one standard deviation over its ensemble of functionals, with the structures and densities held.", "The crystal was relaxed again in BEEF-vdW, without spin, as its ground state had no moments, and its volume grew by 7.2%."], "by_quantity": ["formation energy: BEEF-vdW, with its ensemble's spread"], "in_general": "The crystal, its elements and competing phases are relaxed in BEEF-vdW, which has an ensemble of variants (Wellendorff et al., 2012). All variants are GGAs with the same dispersion, so their spread misses shared errors. Of our 124 nonmagnetic compounds, 65% had a measured enthalpy within one spread. BEEF-vdW's formation enthalpies averaged 0.18 eV per atom too shallow for insulators, 0.12 for carbides, nitrides and borides, and about right for intermetallics. VASP gives the energies, their parts, forces and stresses, and ASE makes the ensemble's members from the parts. Our own scripts step the structures to their minima, take differences between phases, and work out the members' spread and shares."}, "notes": ["Energies in BEEF-vdW, by VASP. Each spread is one standard deviation over its ensemble of functionals, with the structures and densities held.", "It wasn't set against any competing phase."], "values": {"formation_energy_in_BEEF-vdW_in_eV_per_atom": 0.011, "spread_of_the_formation_energy_over_BEEF-vdW's_ensemble_in_eV_per_atom": 0.081}, "structure": {"cell": {"a": 5.482, "b": 47.904, "c": 4.274}, "sites": [["Cu", "4c", 0, 0.0302, 0.25], ["Cu", "4c", 0, 0.1293, 0.25], ["Cu", "4c", 0, 0.2296, 0.25], ["Cu", "4c", 0, 0.3298, 0.25], ["Cu", "4c", 0, 0.4305, 0.25], ["Cu", "8g", 0.2368, 0.9844, 0.25], ["Cu", "8g", 0.244, 0.5843, 0.25], ["Cu", "8g", 0.2459, 0.6845, 0.25], ["Cu", "8g", 0.2465, 0.7845, 0.25], ["Cu", "8g", 0.2484, 0.8845, 0.25], ["Sn", "4c", 0, 0.534, 0.25], ["Sn", "4c", 0, 0.6344, 0.25], ["Sn", "4c", 0, 0.7344, 0.25], ["Sn", "4c", 0, 0.8343, 0.25], ["Sn", "4c", 0, 0.9336, 0.25]], "relaxed_in": "r²SCAN", "starting_structure": "a measured one from the Crystallography Open Database"}, "notes_on_the_results": {"notes": ["The crystal was relaxed again in BEEF-vdW, without spin, as its ground state had no moments, and its volume grew by 7.2%.", "Formation energy: 0.011 eV per atom, with a spread of 0.081, from fcc Cu (space group Fm-3m) and grey Sn (space group Fd-3m)."], "on_the_method": {"uncertainty_of_the_calculation": {"formation energy": "0.08 eV per atom"}}}, "run_times": {"this_calculation": ["VASP, BEEF-vdW single point, 2 runs (40 atoms): 6.0 min (25 k-points, light settings) and 20 min (84 k-points) on 32 vCPUs (AMD EPYC).", "The learned potential PET-OMat, finite-difference Hessian to precondition DFT's relaxation, 2 runs (40 atoms): 12 to 13 s each on 4 vCPUs.", "VASP, BEEF-vdW relaxation, 2 runs (40 atoms): 72 min (84 k-points, 4 steps) and 2.0 h (49 k-points, 8 steps) on 32 vCPUs (AMD EPYC).", "VASP, BEEF-vdW single point with its error ensemble (40 atoms, 84 k-points): 23 min on 32 vCPUs (AMD EPYC).", "VASP, BEEF-vdW single point with its error ensemble, 2 runs: 12 s (1 atom, 20×20×20 k-mesh) and 30 s (2 atoms, 11×11×11 k-mesh) on 16 vCPUs (AMD EPYC).", "Together these used 130 vCPU-hours."]}}